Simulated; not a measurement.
{"formula": "AgCuHgGeS4", "space_group": "I-4", "property": "surface energy and band edges", "of": {"face": "(1 0 3)", "terminations": ["S, with Ge at 0.53 Å beneath it as cut", "Ag, with S at 0.39 Å beneath it as cut"]}, "method": {"name": "r²SCAN on a slab, with HSE06 for the band edges that are marked so", "program": "dft", "known_error": "In our tests on ten faces, ionisation energies were on average 0.4 eV off in HSE06 and 0.8 in r²SCAN, and up to 1.1 and 1.7 too low (MgO), and seven faces' affinities 0.3 and 0.4 eV off on average, and up to 0.9 and 1.2; the surface energy is untested."}, "notes": ["The cut breaks 3.5 Ag–S (2.53 Å), 3.5 Cu–S (2.29 Å), 1.8 Ge–S (2.25 Å) and 1.8 Hg–S (2.59 Å) bonds per nm², for the two new faces together.", "The slab's two sides differ, so its energy and stress are their means, and any pair of numbers is in the order of the terminations.", "The slab is bare and stoichiometric. A learned potential (PET-OMat) chose its cut and starting positions, from which r²SCAN relaxed it, with its middle held. A reconstruction may have been missed.", "The values leave out spin–orbit coupling.", "The remaining notes are on the crystal's structure and ground state.", "r²SCAN puts Cu's and Ag's filled d levels too high, so such a compound's gap is typically 0.6 to 1.1 eV too narrow, and can close."], "caution": "Some of these results are doubtful; see the notes after them.", "values": {"mean_surface_energy_J_per_m2": 0.4, "ionisation_energy_eV": [5.46, 5.49], "electron_affinity_eV": [5.18, 5.21], "ionisation_energy_hse06_eV": [5.99, 6.05], "electron_affinity_hse06_eV": [4.94, 5.01], "mean_tensile_surface_stress_averaged_over_directions_N_per_m": 0.3, "outer_atoms_move_out_from_slab_middle_A": [{"S": -0.09}, {"Ag": -0.68}]}, "structure": {"cell": {"a": 5.632, "c": 10.804}, "sites": [["Ag", "2a", 0, 0, 0], ["Cu", "2b", 0, 0, 0.5], ["Hg", "2c", 0, 0.5, 0.25], ["Ge", "2d", 0, 0.5, 0.75], ["S", "8g", 0.2051, 0.2579, 0.6237]], "relaxed_in": "r²SCAN", "starting_structure": "a calculated one from the Open Quantum Materials Database", "slab": {"atoms": 48, "thickness_A": 18.2, "surface_cell": {"a": 5.63, "b": 10.42, "gamma": 105.7}}}, "ground_state": {"method": "r²SCAN", "program": "dft", "energy_above_hull_meV_per_atom": 6, "magnetic_order": "none"}, "notes_on_the_results": {"notes": ["Another cut of this face, which the learned potential puts about as low or lower, wasn't calculated to the end or failed a check."]}, "run_times": {"this_property": ["The learned potential PET-OMat, first guess at the structure, which DFT may not use (8 atoms): 8 s on 4 vCPUs (AMD EPYC).", "The learned potential PET-OMat, screening and relaxations of candidate slabs, 3 runs (at most 128 atoms): from 45 s (1 face) to 5.4 min (14 faces) on 16 vCPUs (AMD EPYC), summing to 7.3 min.", "r²SCAN single point, 24 runs: from 17 s (16 atoms, 105 k-points) to 7.6 min (96 atoms, 30 k-points, cell with vacuum) on 16 vCPUs (AMD EPYC), summing to 43 min.", "r²SCAN single point (8 atoms, 180 k-points): 24 s on 4 vCPUs (AMD EPYC).", "r²SCAN relaxation in a fixed cell, 6 runs (cell with vacuum): from 55 s (48 atoms, 8 k-points, 5 steps) to 4.1 min (80 atoms, 12 k-points, 7 steps) on 16 vCPUs (AMD EPYC), summing to 11 min.", "r²SCAN single point with band energies, 3 runs (15 k-points, cell with vacuum): from 1.7 min (48 atoms, bands at 22 k-points) to 3.6 min (80 atoms, bands at 17 k-points) on 16 vCPUs (AMD EPYC), summing to 8.2 min.", "r²SCAN single point with band energies (8 atoms, 5×5×5 k-mesh, bands at 1 k-point): 11 s on 4 vCPUs (AMD EPYC).", "HSE06 single point with band energies (8 atoms, 5×5×5 k-mesh, bands at 1 k-point): 33 s on 16 vCPUs (AMD EPYC).", "HSE06 single point, 3 runs (6 k-points, cell with vacuum): from 14 min (32 atoms) to 39 min (48 atoms) on 16 vCPUs (AMD EPYC), summing to 87 min.", "Together these used 42 vCPU-hours.", "These runs were for 5 cuts of its faces together."]}}